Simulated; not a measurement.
{"formula": "BaTm2O4", "space_group": "Pnma", "property": "lattice thermal conductivity", "of": {"temperature_K": 300}, "method": {"name": "the phonons' Boltzmann equation with three-phonon, four-phonon and isotope scattering, and wave-like tunnelling between branches, on forces from r²SCAN", "program": "Our DFT code, phono3py 4.13 and FourPhonon 1.3, with our own scripts for the force constants", "known_error": "In our test of r²SCAN near 300 K on 44 crystals that are bonded in three dimensions, it lay typically 13% above single crystals' measured values and 50% above polycrystals', and one in ten was off by a factor of 2."}, "notes": ["The crystal is taken as perfectly ordered, and any mixing of its elements on one kind of site, as in a solid solution, would usually lower the conductivity, and greatly if their masses differ widely.", "The conductivity is a mean over directions, for the perfect lattice as it is at 0 K, whether or not that survives to this temperature.", "The force constants were fitted to the forces in 50 randomly displaced supercells, with Born charges found by perturbation theory in our DFT code with r²SCAN.", "The strongest bonds set the cubic forces' share, which says little of a loosely held atom.", "The carriers' medians are weighted by the heat that each mode carries, and that of the free path needn't be the product of the other two. These medians follow whichever modes still carry the heat, so more scattering can raise them.", "The carriers' speed along a direction is only its part that way, and the figures that name no direction are of the mean.", "Branches are counted from the lowest at each wavevector.", "The phonons' mesh has 195 wavevectors, and a listed mode's share of the heat is that of all its equivalent wavevectors together. The modes nearest Γ also stand for the longer waves that the mesh misses, so their shares, and those of the lowest frequencies, depend on the mesh.", "Tunnelling between branches is in the conductivity, and is left out of the shares of the heat and of the medians.", "The 4f levels of Tm, which scatter phonons and hold heat in a real crystal, are left out.", "An element's sites are numbered in the order in which the structure lists them.", "Wavevectors q are in the reciprocal axes of the conventional cell.", "Our tests of these vibrations against measurement had no crystal with a partly filled 4f shell in the core.", "The remaining notes are on the crystal's structure and ground state.", "Tm is calculated as trivalent, with its 4f electrons held in the core, so their moment and levels are left out. Its PAW file is pslibrary's, regenerated with an added f projector that was set by agreement with VASP.", "Tm's empty 4f level may really lie below the conduction band, and narrow the gap.", "The gap in r²SCAN is usually too narrow, unless a real 4f level lies inside it."], "caution": "The crystal's structure or ground state is in some doubt; see the notes after the results.", "structure": {"cell": {"a": 10.304, "b": 3.39, "c": 11.943}, "sites": [["Ba", "4c", 0.2466, 0.25, 0.1497], ["Tm", "4c", 0.0725, 0.25, 0.3894], ["Tm", "4c", 0.0781, 0.25, 0.892], ["O", "4c", 0.0695, 0.25, 0.5737], ["O", "4c", 0.2908, 0.25, 0.8453], ["O", "4c", 0.3866, 0.25, 0.5176], ["O", "4c", 0.4808, 0.25, 0.2828]], "relaxed_in": "r²SCAN", "starting_structure": "a calculated one from the Materials Project"}, "values": {"conductivity_W_per_m_K": 7.0, "conductivity_by_axis_W_per_m_K": {"a": 5.3, "b": 11, "c": 4.7}, "isotopically_pure_conductivity_W_per_m_K": 7.1, "conductivity_in_100_nm_grains_W_per_m_K": 4.6, "conductivity_by_axis_within_one_100_nm_grain_W_per_m_K": {"a": 3.2, "b": 7.8, "c": 2.8}, "frequency_below_which_heat_is_carried_in_100_nm_grains_cm-1": {"50%": 85, "90%": 148}, "percent_of_heat_by_the_lowest_three_branches_in_100_nm_grains": 31, "lattice_thermal_diffusivity_mm2_per_s": 3.0, "isochoric_heat_capacity_MJ_per_m3_K": 2.35, "heat_carriers": {"median_free_path_nm": 43, "median_speed_km_per_s": 2.5, "median_lifetime_ps": 15, "percent_of_heat_capacity_that_carries_half_the_heat": 1.0}, "heat_carriers_along_the_best_direction": {"median_speed_km_per_s": 2.0, "median_lifetime_ps": 8.0, "percent_of_heat_capacity_that_carries_half_the_heat": 1.7}, "heat_carriers_along_the_worst_direction": {"median_speed_km_per_s": 2.1, "median_lifetime_ps": 27, "percent_of_heat_capacity_that_carries_half_the_heat": 0.22}, "frequency_below_which_heat_is_carried_cm-1": {"50%": 58, "90%": 136}, "percent_of_heat_by_frequency_cm-1": {"0 to 40": 25, "40 to 60": 25, "60 to 80": 13, "80 to 100": 9, "100 to 120": 9, "120 to 140": 9, "140 to 160": 3, "160 to 180": 1, "over 180": 4}, "percent_of_heat_by_branch": {"1": 16, "2": 20, "3": 12, "4": 5, "5": 6, "6": 2, "7 to 84": 39}, "modes_that_carry_the_most_heat": [{"branch": 3, "at": "q = (0, 1/13, 0)", "equivalent_wavevectors": 2, "frequency_cm-1": 43, "speed_km_per_s": 5.6, "lifetime_ps": 52, "percent_of_heat": 4.4}, {"branch": 3, "at": "q = (1/5, 1/13, 0)", "equivalent_wavevectors": 4, "frequency_cm-1": 51, "speed_km_per_s": 5.0, "lifetime_ps": 26, "percent_of_heat": 3.0}, {"branch": 2, "at": "q = (1/5, 1/13, 1/3)", "equivalent_wavevectors": 8, "frequency_cm-1": 41, "speed_km_per_s": 2.9, "lifetime_ps": 35, "percent_of_heat": 2.7}, {"branch": 3, "at": "q = (1/5, 0, 0)", "equivalent_wavevectors": 2, "frequency_cm-1": 32, "speed_km_per_s": 4.9, "lifetime_ps": 49, "percent_of_heat": 2.5}, {"branch": 2, "at": "q = (1/5, 1/13, 0)", "equivalent_wavevectors": 4, "frequency_cm-1": 31, "speed_km_per_s": 3.0, "lifetime_ps": 51, "percent_of_heat": 2.1}, {"branch": 5, "at": "q = (0, 1/13, 1/3)", "equivalent_wavevectors": 4, "frequency_cm-1": 61, "speed_km_per_s": 4.4, "lifetime_ps": 20, "percent_of_heat": 2.1}, {"branch": 2, "at": "q = (0, 1/13, 1/3)", "equivalent_wavevectors": 4, "frequency_cm-1": 36, "speed_km_per_s": 2.8, "lifetime_ps": 48, "percent_of_heat": 2.0}, {"branch": 2, "at": "q = (0, 0, 1/3)", "equivalent_wavevectors": 2, "frequency_cm-1": 26, "speed_km_per_s": 2.8, "lifetime_ps": 69, "percent_of_heat": 1.9}], "heat_capacity_weighted_anharmonic_linewidth_percent_of_frequency": 2.1, "cubic_forces_at_classical_thermal_displacements_percent_of_harmonic": 15, "four_phonon_percent_of_heat_carrying_phonons_scattering": 4, "tunnelling_percent_of_conductivity": 6}, "ground_state": {"method": "r²SCAN", "program": "our DFT code", "energy_above_hull_meV_per_atom": 0, "magnetic_order_without_4f_moments": "none"}, "notes_on_the_results": {"notes": ["The conductivity would be 4% higher without four-phonon scattering, and 1% lower in the relaxation-time approximation.", "Our own correction for the longest sound waves, which phono3py's mesh samples poorly, gives 14% of the conductivity.", "The grains' walls are taken to scatter every phonon. The conductivity in grains includes 0.40 W/(m K) of tunnelling, which was calculated again with the walls' scattering added to the modes' widths. The values by axis within one grain include tunnelling.", "Tunnelling isn't calculated again for the mean values without four-phonon scattering and with one isotope of each element, but is held at 0.40 W/(m K).", "By the fitted force constants, the lowest optical mode at Γ is 52 cm⁻¹, moving the atoms mostly along b, with 60% of its kinetic energy on Tm (58% on Tm1) and 34% on Ba; and the lowest mode of the waves that double the cell, at q = (0, 0, 1/2), is 36 cm⁻¹, moving the atoms mostly along b, with 61% of its kinetic energy on Tm (35% on Tm1 and 26% on Tm2) and 30% on Ba. Under 40 cm⁻¹ the fit can be off by tens of cm⁻¹, and can hide a weak instability. A mode can be low because its atoms are heavy, so these shares needn't show which atom is held most loosely.", "A separate calculation of its harmonic spectrum, by frozen waves, found no imaginary mode at its own wavevectors.", "The remaining notes are on the crystal's structure and ground state.", "Learned potentials relaxed some other structures of this formula and put them higher, and DFT didn't calculate them, so one may still be lower."]}, "run_times": {"this_property": ["Drawing of randomly displaced supercells: 2 s on 4 vCPUs (Intel Xeon).", "Our DFT code, r²SCAN single point, 54 runs: from 10 s (140 atoms, 1 k-point) to 65 s (140 atoms, 2 k-points) on 16 vCPUs (AMD EPYC), summing to 16 min.", "Our DFT code, r²SCAN DFPT permittivity and Born charges with their ground state (28 atoms, 24 k-points, 160-point k-mesh for the field's response in a reduced basis): 8.1 min on 16 vCPUs (AMD EPYC).", "phono3py and FourPhonon, phonon Boltzmann transport with three-phonon scattering and randomly sampled four-phonon processes, after a fit of force constants to given forces (28 atoms, 195 three-phonon q-points): 9.9 min on 16 vCPUs (AMD EPYC).", "Together these used 9.1 vCPU-hours."]}}